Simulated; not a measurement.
{"formula": "C10H7FN2O2", "space_group": "P2_1", "property": "refractive index and optical absorption", "method": {"name": "r²SCAN+rVV10 by independent particles, moved to HSE06's gap, without excitons, local fields, phonons or spin–orbit coupling", "program": "dft", "known_error": "In our tests on three crystals of molecules or rare-gas atoms the refractive index was 6 to 9% too high, partly because their relaxed cells are denser than the measured ones."}, "notes": ["Local fields, which are strong in a molecule or a molecular ion, would lower the index most along its bonds, and can halve the birefringence, though they hardly changed a carbonate's.", "The onsets rest on HSE06's gap, which is too narrow in such crystals, and leave out excitons, which lower a real edge and so take back much of that error, or reverse it. In our two tests, that gap lay 0.3 and 0.4 eV above the measured edge of absorption.", "The remaining notes are on the crystal's structure and ground state.", "In a crystal of molecules, the gap in r²SCAN+rVV10 was typically 35 to 45% narrower than by G₀W₀ in our tests."], "structure": {"cell": {"a": 3.674, "b": 6.184, "c": 18.682, "beta": 92.5}, "sites": [["C", "2a", 0.0241, 0, 0.2231], ["C", "2a", 0.0625, 0.2646, 0.1288], ["C", "2a", 0.0969, 0.6213, 0.9202], ["C", "2a", 0.1281, 0.2072, 0.2011], ["C", "2a", 0.1404, 0.3564, 0.8251], ["C", "2a", 0.1958, 0.4196, 0.8957], ["C", "2a", 0.2882, 0.3668, 0.2491], ["C", "2a", 0.3007, 0.7418, 0.5773], ["C", "2a", 0.415, 0.042, 0.6448], ["C", "2a", 0.441, 0.3496, 0.3159], ["H", "2a", 0.0614, 0.9493, 0.2783], ["H", "2a", 0.1482, 0.665, 0.9758], ["H", "2a", 0.1419, 0.4241, 0.1109], ["H", "2a", 0.1374, 0.0544, 0.5419], ["H", "2a", 0.2311, 0.1989, 0.808], ["H", "2a", 0.2917, 0.5317, 0.2292], ["H", "2a", 0.4993, 0.0145, 0.3497], ["O", "2a", 0.1895, 0.6256, 0.5285], ["O", "2a", 0.4274, 0.2304, 0.6648], ["N", "2a", 0.2634, 0.9647, 0.5818], ["N", "2a", 0.4867, 0.6758, 0.6389], ["F", "2a", 0.3572, 0.2784, 0.9424]], "relaxed_in": "r²SCAN+rVV10", "starting_structure": "a measured one from the Crystallography Open Database"}, "values": {"refractive_index_at_long_wavelengths": 1.9, "electronic_permittivity": 3.6, "refractive_index_at_589_nm": 2.04, "refractive_index_at_589_nm_by_polarisation": {"at 25° from a": 1.57, "along b": 1.97, "at 28° from c": 2.48}, "birefringence_at_long_wavelengths": 0.685, "birefringence_at_589_nm": 0.916, "abbe_number": 6.4, "onset_of_direct_absorption_at_1_per_μm_eV": 3.3, "onset_above_band_gap_eV": 0.07, "onset_of_direct_absorption_at_10_per_μm_eV": 3.3, "direct_absorption_at_589_nm_per_μm": 0, "efficiency_of_an_ideal_solar_cell_0.5_μm_thick_by_direct_absorption_percent": 2.0}, "ground_state": {"method": "r²SCAN+rVV10", "program": "dft", "energy_above_hull_meV_per_atom": 236, "magnetic_order": "none"}, "notes_on_the_results": {"notes": ["Every transition is moved up by 0.71 eV, which makes the least direct gap 3.30 eV, as in HSE06. The band gap in HSE06 is 3.22 eV, and without phonons nothing is absorbed between the two.", "The transition across r²SCAN+rVV10's least direct gap, at Γ, is allowed: its Kane energy 2|p|²/m is 1.52 eV, as a mean over polarisations. Several states lie at each end, and the Kane energy is summed over those at one end.", "The polarisations' onsets lie close together: their spread, from where one reaches 1 per μm to where all do, is 0.06 eV.", "Up to 10 eV, the mean ε₂, smoothed by 0.1 eV, has peaks of 12 at 3.4 eV, 2.7 at 5.6 eV, 3.3 at 6.5 eV and 1.8 at 7.4 eV.", "The remaining notes are on the crystal's structure and ground state.", "Its volume ends 6% smaller than in the measured structure from which it began. The calculation leaves out thermal and zero-point expansion."]}, "run_times": {"this_property": ["HSE06 single point with band energies (44 atoms, 24 k-points, bands at 5 k-points): 43 s on 16 vCPUs (AMD EPYC).", "r²SCAN+rVV10 single point with independent-particle optics (44 atoms, 48 k-points, 24-point k-mesh for the optics, 181 bands, k·p interpolation between the k-points): 25 s on 16 vCPUs (AMD EPYC).", "r²SCAN+rVV10 single point with independent-particle optics (44 atoms, 48 k-points, 1 k-point for the optics, 62 empty bands): 32 s on 16 vCPUs (AMD EPYC).", "Together these used 27 vCPU-minutes."]}}